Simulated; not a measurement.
{"series": "exchange with a surface group, as the crystal changes (reaction: GeH₄(g) + Cl* → H* + GeH₃Cl(g); face: (111); cover of the other sites: Cl)", "what_changes": "the crystal", "about": "These values are gathered from the members' own records, and the series may have further members that aren't given here. A pair of members is compared in the methods that have both. The methods disagree on it if two put it in opposite orders, each by more than any stated margin, and it's otherwise too close to tell if one is within that margin. Signs are counted likewise. A percentage is null where the mean size is within the margin. Agreement between methods doesn't show that they're right.", "quantities": [{"quantity": "the barrier from the lowest earlier minimum on the surface to the saddle, in eV", "methods_and_checks": ["Plane-wave PAW DFT on slabs in the DFT code, with no zero-point terms. A learned potential proposed the structures, r²SCAN+rVV10 converged them, and any other method is a single point on those. This sort of step hasn't been checked against measurements. Where 17 of our saddles' energies from the gas were set against experiments, mostly for small molecules on silicon and metals, r²SCAN+rVV10 was off by 0.38 eV on average (70% of their mean size), and too low in 16. On the same structures the error was 0.30 eV (55%) in rev-vdW-DF2, 0.28 eV (51%) in RPBE. RPBE has no dispersion term, so can put a state that dispersion binds, as it does a large adsorbed molecule, far too high. The methods' agreement is therefore also counted without it. A value “on a cluster” is a hybrid's on the slab, corrected to the named method on a cluster that is cut from it, and so isn't independent of that hybrid's."], "members": [{"member": "Ge, at a surface Ge atom", "r²SCAN+rVV10": 1.79, "CCSD(T) on a cluster": 2.1, "HSE06-D3(BJ)": 1.79, "rev-vdW-DF2": 1.65, "RPBE": 2.22, "ωB97M-V on a cluster": 2.02}, {"member": "Si, at a surface Si atom", "r²SCAN+rVV10": 2.19, "CCSD(T) on a cluster": 2.43, "HSE06-D3(BJ)": 2.13, "rev-vdW-DF2": 2.05, "RPBE": 2.64, "ωB97M-V on a cluster": 2.35}], "agreement": {"margin": 0.03, "all methods but CCSD(T) on a cluster and RPBE and ωB97M-V on a cluster": {"on_each_member's_sign": {"agree": 2, "disagree": 0}, "on_each_pair's_order": {"agree": 1, "disagree": 0}}, "all methods": {"on_each_member's_sign": {"agree": 2, "disagree": 0}, "on_each_pair's_order": {"agree": 1, "disagree": 0}}, "HSE06-D3(BJ) against r²SCAN+rVV10": {"on_each_member's_sign": {"agree": 2, "disagree": 0}, "on_each_pair's_order": {"agree": 1, "disagree": 0}, "mean_difference": -0.03, "mean_absolute_difference_as_percent_of_the_mean_size": 1.5, "mean_absolute_difference_in_changes_between_members_as_percent_of_their_mean_size": 15.0}, "rev-vdW-DF2 against r²SCAN+rVV10": {"on_each_member's_sign": {"agree": 2, "disagree": 0}, "on_each_pair's_order": {"agree": 1, "disagree": 0}, "mean_difference": -0.14, "mean_absolute_difference_as_percent_of_the_mean_size": 7.0, "mean_absolute_difference_in_changes_between_members_as_percent_of_their_mean_size": 0.0}, "CCSD(T) on a cluster against r²SCAN+rVV10": {"on_each_member's_sign": {"agree": 2, "disagree": 0}, "on_each_pair's_order": {"agree": 1, "disagree": 0}, "mean_difference": 0.275, "mean_absolute_difference_as_percent_of_the_mean_size": 13.8, "mean_absolute_difference_in_changes_between_members_as_percent_of_their_mean_size": 17.5}, "RPBE against r²SCAN+rVV10": {"on_each_member's_sign": {"agree": 2, "disagree": 0}, "on_each_pair's_order": {"agree": 1, "disagree": 0}, "mean_difference": 0.44, "mean_absolute_difference_as_percent_of_the_mean_size": 22.1, "mean_absolute_difference_in_changes_between_members_as_percent_of_their_mean_size": 5.0}, "ωB97M-V on a cluster against r²SCAN+rVV10": {"on_each_member's_sign": {"agree": 2, "disagree": 0}, "on_each_pair's_order": {"agree": 1, "disagree": 0}, "mean_difference": 0.195, "mean_absolute_difference_as_percent_of_the_mean_size": 9.8, "mean_absolute_difference_in_changes_between_members_as_percent_of_their_mean_size": 17.5}}}, {"quantity": "the largest rise on the whole way from the reactants to the products, any desorption included, in eV", "methods_and_checks": ["Plane-wave PAW DFT on slabs in the DFT code, with no zero-point terms. A learned potential proposed the structures, r²SCAN+rVV10 converged them, and any other method is a single point on those. This sort of step hasn't been checked against measurements. Where 17 of our saddles' energies from the gas were set against experiments, mostly for small molecules on silicon and metals, r²SCAN+rVV10 was off by 0.38 eV on average (70% of their mean size), and too low in 16. On the same structures the error was 0.30 eV (55%) in rev-vdW-DF2, 0.28 eV (51%) in RPBE. RPBE has no dispersion term, so can put a state that dispersion binds, as it does a large adsorbed molecule, far too high. The methods' agreement is therefore also counted without it. A value “on a cluster” is a hybrid's on the slab, corrected to the named method on a cluster that is cut from it, and so isn't independent of that hybrid's."], "members": [{"member": "Ge, at a surface Ge atom", "r²SCAN+rVV10": 1.79, "CCSD(T) on a cluster": 2.1, "HSE06-D3(BJ)": 1.79, "rev-vdW-DF2": 1.65, "RPBE": 2.3, "ωB97M-V on a cluster": 2.02}, {"member": "Si, at a surface Si atom", "r²SCAN+rVV10": 2.19, "CCSD(T) on a cluster": 2.43, "HSE06-D3(BJ)": 2.13, "rev-vdW-DF2": 2.05, "RPBE": 2.71, "ωB97M-V on a cluster": 2.35}], "agreement": {"margin": 0.03, "all methods but CCSD(T) on a cluster and RPBE and ωB97M-V on a cluster": {"on_each_member's_sign": {"agree": 2, "disagree": 0}, "on_each_pair's_order": {"agree": 1, "disagree": 0}}, "all methods": {"on_each_member's_sign": {"agree": 2, "disagree": 0}, "on_each_pair's_order": {"agree": 1, "disagree": 0}}, "HSE06-D3(BJ) against r²SCAN+rVV10": {"on_each_member's_sign": {"agree": 2, "disagree": 0}, "on_each_pair's_order": {"agree": 1, "disagree": 0}, "mean_difference": -0.03, "mean_absolute_difference_as_percent_of_the_mean_size": 1.5, "mean_absolute_difference_in_changes_between_members_as_percent_of_their_mean_size": 15.0}, "rev-vdW-DF2 against r²SCAN+rVV10": {"on_each_member's_sign": {"agree": 2, "disagree": 0}, "on_each_pair's_order": {"agree": 1, "disagree": 0}, "mean_difference": -0.14, "mean_absolute_difference_as_percent_of_the_mean_size": 7.0, "mean_absolute_difference_in_changes_between_members_as_percent_of_their_mean_size": 0.0}, "CCSD(T) on a cluster against r²SCAN+rVV10": {"on_each_member's_sign": {"agree": 2, "disagree": 0}, "on_each_pair's_order": {"agree": 1, "disagree": 0}, "mean_difference": 0.275, "mean_absolute_difference_as_percent_of_the_mean_size": 13.8, "mean_absolute_difference_in_changes_between_members_as_percent_of_their_mean_size": 17.5}, "RPBE against r²SCAN+rVV10": {"on_each_member's_sign": {"agree": 2, "disagree": 0}, "on_each_pair's_order": {"agree": 1, "disagree": 0}, "mean_difference": 0.515, "mean_absolute_difference_as_percent_of_the_mean_size": 25.9, "mean_absolute_difference_in_changes_between_members_as_percent_of_their_mean_size": 2.5}, "ωB97M-V on a cluster against r²SCAN+rVV10": {"on_each_member's_sign": {"agree": 2, "disagree": 0}, "on_each_pair's_order": {"agree": 1, "disagree": 0}, "mean_difference": 0.195, "mean_absolute_difference_as_percent_of_the_mean_size": 9.8, "mean_absolute_difference_in_changes_between_members_as_percent_of_their_mean_size": 17.5}}}, {"quantity": "the saddle's energy from the gas, in eV", "methods_and_checks": ["Plane-wave PAW DFT on slabs in the DFT code, with no zero-point terms. A learned potential proposed the structures, r²SCAN+rVV10 converged them, and any other method is a single point on those. This sort of step hasn't been checked against measurements. Where 17 of our saddles' energies from the gas were set against experiments, mostly for small molecules on silicon and metals, r²SCAN+rVV10 was off by 0.38 eV on average (70% of their mean size), and too low in 16. On the same structures the error was 0.30 eV (55%) in rev-vdW-DF2, 0.28 eV (51%) in RPBE. RPBE has no dispersion term, so can put a state that dispersion binds, as it does a large adsorbed molecule, far too high. The methods' agreement is therefore also counted without it. A value “on a cluster” is a hybrid's on the slab, corrected to the named method on a cluster that is cut from it, and so isn't independent of that hybrid's."], "members": [{"member": "Ge, at a surface Ge atom", "r²SCAN+rVV10": 1.65, "CCSD(T) on a cluster": 1.92, "HSE06-D3(BJ)": 1.6, "rev-vdW-DF2": 1.52, "RPBE": 2.3, "ωB97M-V on a cluster": 1.85}, {"member": "Si, at a surface Si atom", "r²SCAN+rVV10": 2.05, "CCSD(T) on a cluster": 2.25, "HSE06-D3(BJ)": 1.94, "rev-vdW-DF2": 1.91, "RPBE": 2.71, "ωB97M-V on a cluster": 2.18}], "agreement": {"margin": 0.03, "all methods but CCSD(T) on a cluster and RPBE and ωB97M-V on a cluster": {"on_each_member's_sign": {"agree": 2, "disagree": 0}, "on_each_pair's_order": {"agree": 1, "disagree": 0}}, "all methods": {"on_each_member's_sign": {"agree": 2, "disagree": 0}, "on_each_pair's_order": {"agree": 1, "disagree": 0}}, "HSE06-D3(BJ) against r²SCAN+rVV10": {"on_each_member's_sign": {"agree": 2, "disagree": 0}, "on_each_pair's_order": {"agree": 1, "disagree": 0}, "mean_difference": -0.08, "mean_absolute_difference_as_percent_of_the_mean_size": 4.3, "mean_absolute_difference_in_changes_between_members_as_percent_of_their_mean_size": 15.0}, "rev-vdW-DF2 against r²SCAN+rVV10": {"on_each_member's_sign": {"agree": 2, "disagree": 0}, "on_each_pair's_order": {"agree": 1, "disagree": 0}, "mean_difference": -0.135, "mean_absolute_difference_as_percent_of_the_mean_size": 7.3, "mean_absolute_difference_in_changes_between_members_as_percent_of_their_mean_size": 2.5}, "CCSD(T) on a cluster against r²SCAN+rVV10": {"on_each_member's_sign": {"agree": 2, "disagree": 0}, "on_each_pair's_order": {"agree": 1, "disagree": 0}, "mean_difference": 0.235, "mean_absolute_difference_as_percent_of_the_mean_size": 12.7, "mean_absolute_difference_in_changes_between_members_as_percent_of_their_mean_size": 17.5}, "RPBE against r²SCAN+rVV10": {"on_each_member's_sign": {"agree": 2, "disagree": 0}, "on_each_pair's_order": {"agree": 1, "disagree": 0}, "mean_difference": 0.655, "mean_absolute_difference_as_percent_of_the_mean_size": 35.4, "mean_absolute_difference_in_changes_between_members_as_percent_of_their_mean_size": 2.5}, "ωB97M-V on a cluster against r²SCAN+rVV10": {"on_each_member's_sign": {"agree": 2, "disagree": 0}, "on_each_pair's_order": {"agree": 1, "disagree": 0}, "mean_difference": 0.165, "mean_absolute_difference_as_percent_of_the_mean_size": 8.9, "mean_absolute_difference_in_changes_between_members_as_percent_of_their_mean_size": 17.5}}}, {"quantity": "the adsorption energy, in eV", "methods_and_checks": ["Plane-wave PAW DFT on slabs in the DFT code, with no zero-point terms. A learned potential proposed the structures, r²SCAN+rVV10 converged them, and any other method is a single point on those. This sort of step hasn't been checked against measurements. Where 17 of our saddles' energies from the gas were set against experiments, mostly for small molecules on silicon and metals, r²SCAN+rVV10 was off by 0.38 eV on average (70% of their mean size), and too low in 16. On the same structures the error was 0.30 eV (55%) in rev-vdW-DF2, 0.28 eV (51%) in RPBE. RPBE has no dispersion term, so can put a state that dispersion binds, as it does a large adsorbed molecule, far too high. The methods' agreement is therefore also counted without it. A value “on a cluster” is a hybrid's on the slab, corrected to the named method on a cluster that is cut from it, and so isn't independent of that hybrid's."], "members": [{"member": "Ge, at a surface Ge atom", "r²SCAN+rVV10": -0.14, "CCSD(T) on a cluster": -0.18, "HSE06-D3(BJ)": -0.19, "rev-vdW-DF2": -0.13, "RPBE": 0.07, "ωB97M-V on a cluster": -0.18}, {"member": "Si, at a surface Si atom", "r²SCAN+rVV10": -0.14, "CCSD(T) on a cluster": -0.18, "HSE06-D3(BJ)": -0.19, "rev-vdW-DF2": -0.14, "RPBE": 0.07, "ωB97M-V on a cluster": -0.18}], "agreement": {"margin": 0.03, "all methods but CCSD(T) on a cluster and RPBE and ωB97M-V on a cluster": {"on_each_member's_sign": {"agree": 2, "disagree": 0}, "on_each_pair's_order": {"agree": 0, "disagree": 0, "too_close_to_tell": 1}}, "all methods": {"on_each_member's_sign": {"agree": 0, "disagree": 2}, "on_each_pair's_order": {"agree": 0, "disagree": 0, "too_close_to_tell": 1}}, "HSE06-D3(BJ) against r²SCAN+rVV10": {"on_each_member's_sign": {"agree": 2, "disagree": 0}, "on_each_pair's_order": {"agree": 0, "disagree": 0, "too_close_to_tell": 1}, "mean_difference": -0.05, "mean_absolute_difference_as_percent_of_the_mean_size": 35.7, "mean_absolute_difference_in_changes_between_members_as_percent_of_their_mean_size": null}, "rev-vdW-DF2 against r²SCAN+rVV10": {"on_each_member's_sign": {"agree": 2, "disagree": 0}, "on_each_pair's_order": {"agree": 0, "disagree": 0, "too_close_to_tell": 1}, "mean_difference": 0.005, "mean_absolute_difference_as_percent_of_the_mean_size": 3.6, "mean_absolute_difference_in_changes_between_members_as_percent_of_their_mean_size": null}, "CCSD(T) on a cluster against r²SCAN+rVV10": {"on_each_member's_sign": {"agree": 2, "disagree": 0}, "on_each_pair's_order": {"agree": 0, "disagree": 0, "too_close_to_tell": 1}, "mean_difference": -0.04, "mean_absolute_difference_as_percent_of_the_mean_size": 28.6, "mean_absolute_difference_in_changes_between_members_as_percent_of_their_mean_size": null}, "RPBE against r²SCAN+rVV10": {"on_each_member's_sign": {"agree": 0, "disagree": 2}, "on_each_pair's_order": {"agree": 0, "disagree": 0, "too_close_to_tell": 1}, "mean_difference": 0.21, "mean_absolute_difference_as_percent_of_the_mean_size": 150.0, "mean_absolute_difference_in_changes_between_members_as_percent_of_their_mean_size": null}, "ωB97M-V on a cluster against r²SCAN+rVV10": {"on_each_member's_sign": {"agree": 2, "disagree": 0}, "on_each_pair's_order": {"agree": 0, "disagree": 0, "too_close_to_tell": 1}, "mean_difference": -0.04, "mean_absolute_difference_as_percent_of_the_mean_size": 28.6, "mean_absolute_difference_in_changes_between_members_as_percent_of_their_mean_size": null}}}, {"quantity": "the reaction energy, in eV", "methods_and_checks": ["Plane-wave PAW DFT on slabs in the DFT code, with no zero-point terms. A learned potential proposed the structures, r²SCAN+rVV10 converged them, and any other method is a single point on those. This sort of step hasn't been checked against measurements. Where 17 of our saddles' energies from the gas were set against experiments, mostly for small molecules on silicon and metals, r²SCAN+rVV10 was off by 0.38 eV on average (70% of their mean size), and too low in 16. On the same structures the error was 0.30 eV (55%) in rev-vdW-DF2, 0.28 eV (51%) in RPBE. RPBE has no dispersion term, so can put a state that dispersion binds, as it does a large adsorbed molecule, far too high. The methods' agreement is therefore also counted without it. A value “on a cluster” is a hybrid's on the slab, corrected to the named method on a cluster that is cut from it, and so isn't independent of that hybrid's."], "members": [{"member": "Ge, at a surface Ge atom", "r²SCAN+rVV10": 0.01, "CCSD(T) on a cluster": 0.01, "HSE06-D3(BJ)": 0.03, "rev-vdW-DF2": 0.04, "RPBE": -0.19, "ωB97M-V on a cluster": 0.01}, {"member": "Si, at a surface Si atom", "r²SCAN+rVV10": 0.22, "CCSD(T) on a cluster": 0.25, "HSE06-D3(BJ)": 0.24, "rev-vdW-DF2": 0.21, "RPBE": -0.07, "ωB97M-V on a cluster": 0.24}], "agreement": {"margin": 0.03, "all methods but CCSD(T) on a cluster and RPBE and ωB97M-V on a cluster": {"on_each_member's_sign": {"agree": 1, "disagree": 0, "too_close_to_tell": 1}, "on_each_pair's_order": {"agree": 1, "disagree": 0}}, "all methods": {"on_each_member's_sign": {"agree": 0, "disagree": 2}, "on_each_pair's_order": {"agree": 1, "disagree": 0}}, "HSE06-D3(BJ) against r²SCAN+rVV10": {"on_each_member's_sign": {"agree": 1, "disagree": 0, "too_close_to_tell": 1}, "on_each_pair's_order": {"agree": 1, "disagree": 0}, "mean_difference": 0.02, "mean_absolute_difference_as_percent_of_the_mean_size": 17.4, "mean_absolute_difference_in_changes_between_members_as_percent_of_their_mean_size": 0.0}, "rev-vdW-DF2 against r²SCAN+rVV10": {"on_each_member's_sign": {"agree": 1, "disagree": 0, "too_close_to_tell": 1}, "on_each_pair's_order": {"agree": 1, "disagree": 0}, "mean_difference": 0.01, "mean_absolute_difference_as_percent_of_the_mean_size": 17.4, "mean_absolute_difference_in_changes_between_members_as_percent_of_their_mean_size": 19.0}, "CCSD(T) on a cluster against r²SCAN+rVV10": {"on_each_member's_sign": {"agree": 1, "disagree": 0, "too_close_to_tell": 1}, "on_each_pair's_order": {"agree": 1, "disagree": 0}, "mean_difference": 0.015, "mean_absolute_difference_as_percent_of_the_mean_size": 13.0, "mean_absolute_difference_in_changes_between_members_as_percent_of_their_mean_size": 14.3}, "RPBE against r²SCAN+rVV10": {"on_each_member's_sign": {"agree": 0, "disagree": 1, "too_close_to_tell": 1}, "on_each_pair's_order": {"agree": 1, "disagree": 0}, "mean_difference": -0.245, "mean_absolute_difference_as_percent_of_the_mean_size": 213.0, "mean_absolute_difference_in_changes_between_members_as_percent_of_their_mean_size": 42.9}, "ωB97M-V on a cluster against r²SCAN+rVV10": {"on_each_member's_sign": {"agree": 1, "disagree": 0, "too_close_to_tell": 1}, "on_each_pair's_order": {"agree": 1, "disagree": 0}, "mean_difference": 0.01, "mean_absolute_difference_as_percent_of_the_mean_size": 8.7, "mean_absolute_difference_in_changes_between_members_as_percent_of_their_mean_size": 9.5}}}]}